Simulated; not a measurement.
{"material": "amorphous Sn₇₉Al₂₁ oxide", "nominal_atomic_percent": {"Al": 7.25, "O": 65.46, "Sn": 27.29}, "how_its_cells_were_made": "The learned potential PET-MAD-S 1.6 cooled 6 melts of about 100 atoms (starting temperature 3200 to 3700 K) at 71 to 81 K/ps, with its pressure corrected to DFT's, to 45% of their starting temperature, and then to 300 K in a few ps. VASP, in r²SCAN+rVV10 without spin, then relaxed each glass's atoms and volume at 0 K. Springs kept the hot anions from pairing. So fast a quench leaves more disorder than a real glass has, and the composition may really crystallise or unmix.", "cell": "Number 3 of 6. One cell's values scatter about the glass's.", "atoms_in_the_cell": {"Al": 8, "O": 66, "Sn": 27}, "structure": {"method": "A learned potential's quench, last relaxed in r²SCAN+rVV10 by our DFT code.", "cubic_cell_side_angstrom": 10.723, "positions_angstrom": {"Al": [[5.67, 3.88, 1.42], [10.21, 3.55, 4.96], [3.47, 5.22, 10.15], [8.9, 7.43, 5.4], [7.65, 2.16, 5.96], [5.2, 2.03, 4.28], [2.84, 2.58, 0.63], [4.38, 9.72, 4.0]], "O": [[2.89, 9.14, 3.17], [0.5, 4.99, 4.85], [2.23, 9.46, 0.01], [10.1, 10.03, 9.99], [0.28, 2.09, 5.57], [10.2, 3.44, 3.18], [4.92, 3.05, 2.88], [2.76, 1.98, 6.89], [5.59, 0.48, 7.04], [10.66, 4.15, 7.48], [4.75, 10.4, 9.84], [0.3, 1.46, 8.3], [0.42, 6.84, 8.44], [0.86, 0.82, 0.7], [10.36, 4.74, 0.36], [4.49, 5.67, 8.81], [5.22, 8.04, 3.62], [2.52, 4.65, 7.01], [9.21, 2.06, 0.53], [6.06, 8.14, 7.52], [1.54, 7.49, 5.66], [1.27, 0.99, 3.21], [6.55, 5.47, 7.35], [4.7, 3.03, 8.48], [5.72, 2.34, 0.3], [6.77, 9.56, 5.17], [7.05, 3.05, 7.31], [7.18, 1.11, 9.12], [1.41, 10.44, 5.6], [3.96, 0.78, 4.51], [6.46, 4.85, 10.42], [8.64, 3.59, 5.61], [10.03, 7.59, 4.05], [7.39, 3.68, 1.9], [7.33, 6.83, 4.76], [1.9, 4.53, 9.62], [4.52, 5.99, 5.56], [2.57, 1.9, 9.64], [9.28, 0.55, 3.27], [2.73, 10.38, 8.24], [1.45, 3.18, 1.51], [7.9, 9.42, 9.05], [8.23, 6.33, 1.63], [10.15, 7.64, 10.71], [7.93, 8.66, 2.6], [3.48, 1.02, 1.35], [2.7, 6.74, 10.7], [0.59, 6.38, 2.11], [8.49, 3.78, 9.28], [5.44, 5.49, 2.49], [6.86, 1.53, 4.52], [8.84, 8.68, 6.69], [2.53, 3.45, 4.1], [0.39, 9.48, 7.79], [5.5, 10.56, 2.81], [5.42, 7.71, 10.48], [4.02, 9.02, 5.64], [7.31, 10.72, 1.14], [9.49, 6.14, 6.43], [8.56, 0.7, 6.55], [3.91, 4.05, 0.65], [3.11, 7.77, 8.08], [2.69, 5.96, 3.34], [8.35, 6.56, 8.93], [4.94, 3.43, 5.41], [0.52, 9.0, 2.32]], "Sn": [[5.39, 0.48, 0.85], [4.64, 4.59, 7.07], [1.18, 0.1, 9.55], [3.71, 8.47, 9.81], [8.51, 0.4, 10.33], [4.14, 1.07, 8.23], [1.97, 10.36, 1.87], [6.6, 2.99, 9.28], [2.18, 1.6, 4.92], [8.5, 4.69, 7.44], [10.41, 1.78, 2.09], [10.51, 0.38, 6.63], [1.56, 3.13, 8.15], [9.56, 8.24, 8.72], [0.84, 5.83, 6.68], [6.71, 7.0, 2.79], [8.47, 4.48, 0.53], [0.76, 6.16, 10.36], [5.62, 7.7, 5.62], [1.2, 4.57, 2.9], [6.34, 6.62, 9.06], [4.19, 4.73, 3.94], [7.48, 10.53, 3.38], [7.14, 9.94, 7.23], [9.67, 7.74, 1.97], [2.33, 9.01, 6.77], [1.45, 7.64, 3.6]]}}, "density": {"method": "The volume that VASP's r²SCAN+rVV10 gave after the learned potential's quench.", "known_error": "It was 4% from the measured density (root mean square) in 45 oxide glasses and dense films.", "g_per_cm3": 6.03}, "thermal_conductivity": {"method": "Calculated by the harmonic theory of Allen and Feldman, in r²SCAN+rVV10 without spin, by our plane-wave PAW DFT code. That relaxed the cell's atoms again at its volume, to 0.003 eV/Å, and found its force constants by perturbation theory, at 500 eV and Γ. They were interpolated to 4×4×4 wavevectors, with the long-ranged forces of the Born charges. A mode's diffusivity sums its couplings to the others by the heat flux, and we gave that sum's delta function a Gaussian's standard deviation of 1.2 meV, which is four spacings of the lower half of the modes. The modes have Bose–Einstein statistics, and the structure is frozen at every temperature. Anharmonicity, the long free paths of sound waves, any electrons' heat and a film's interfaces are left out.", "known_error": "It usually reads low, and it failed its check on films. For about 55 bulk oxide glasses at room temperature, it gave a median 0.8 of the measured value, and 0.65 to 1.1 for eight in ten. About a quarter of those were measured as diffusivities, which we multiplied by our own heat capacities. For 19 oxide and nitride films the median was 0.8 too, but that range was 0.5 to 1.6, and it predicted the changes between one laboratory's films no better than assuming none. In–Zn and In–Ga–Zn oxides read 0.45 to 0.75, and no oxide of Hf or Zr could be checked. Other temperatures are nearly unchecked, and the cold values can be much lower still, as Si₃N₄'s was at 100 K.", "at_300_k_w_per_m_k": 0.857, "along_x_y_and_z_at_300_k_w_per_m_k": [0.883, 0.871, 0.818], "by_temperature_w_per_m_k": {"100 K": 0.433, "150 K": 0.594, "200 K": 0.712, "250 K": 0.797, "300 K": 0.857, "400 K": 0.934, "500 K": 0.976, "600 K": 1.0}}, "dielectric_response": {"method": "Perturbation theory in r²SCAN+rVV10 by our DFT code, on a shifted 2×2×2 mesh, with the ions' part from the harmonic modes at Γ. One soft mode can dominate that part in a cell.", "known_error": "These weren't themselves checked against measurements. In 356 oxide cells both constants were a median 2% above those of a method in VASP, whose static constant erred by about 25% against measured oxides. That one was 1.6 to 1.8 times too high for five of nine films with much La or Zr, and only 0.4 to 0.6 of the four highest measured constants, those of Nb₂O₅, SrTa₂O₆, LaLuO₃ and a bismuth borate.", "electronic_dielectric_constant": 4.05, "static_dielectric_constant": 13.6, "mean_born_charges_e": {"Al": 2.97, "O": -2.03, "Sn": 4.09}}, "run_times": ["r²SCAN+rVV10 relaxation, perturbation theory with a field and Allen–Feldman sums in our DFT code (101 atoms): 660 s on 16 vCPUs (AMD EPYC)."]}